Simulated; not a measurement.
{"formula": "VRuSb", "space_group": "F-43m", "property": "Seebeck coefficient against doping and temperature", "of": {"carriers": "electrons"}, "method": {"name": "Boltzmann equation at a constant relaxation time, on r²SCAN's bands with spin–orbit coupling", "program": "The DFT code and BoltzTraP2 26.3.1", "known_error": "In our tests on 18 doped crystals with gaps under 1 eV in r²SCAN, it missed 76 measured coefficients by 24 μV/K in the median, and nine in ten by under 100."}, "notes": ["BoltzTraP2 interpolated the bands from 148 k-points that symmetry leaves distinct, and misses further points near the edges by about 1 meV.", "In an intermetallic compound of a transition metal, HSE06 can make the gap far too wide.", "The undoped values hang on the gap, and the coefficient above all on the assumption that electrons and holes have the same relaxation time. At 300 K they hold only for a perfect crystal, since a real one's defects can outnumber so few carriers.", "Each mass is that of one parabolic band with as many electrons and the same conductivity or Seebeck coefficient. Those are of the electrons alone, and count the undoped crystal's own among them.", "While one sign of carrier conducts, the coefficient depends on how the relaxation time changes with energy, and not on its length. The second set of values has scattering in proportion to the density of states, which in doped crystals missed measurements by more, nearly always falling short, and sometimes had the wrong sign.", "Doping only moves the Fermi level in the static crystal's bands, which is crude at 10²¹ per cm³. Phonon drag and polarons are left out, and whether the crystal can be so doped or so heated isn't calculated."], "caution": "Some of these results are doubtful; see the notes after them.", "structure": {"cell": {"a": 6.007}, "sites": [["V", "4a", 0, 0, 0], ["Ru", "4c", 0.25, 0.25, 0.25], ["Sb", "4b", 0.5, 0.5, 0.5]], "relaxed_in": "r²SCAN", "starting_structure": "a calculated one from the Materials Project"}, "values": {"net_doping_per_cm3": [1e+18, 1e+19, 1e+20, 1e+21], "seebeck_coefficient_microvolt_per_K": {"300 K": [-513, -318, -141, -70], "600 K": [-126, -362, -249, -141], "900 K": [-34, -90, -287, -192]}, "seebeck_coefficient_with_scattering_by_density_of_states_microvolt_per_K": {"300 K": [-456, -262, -94, 18], "600 K": [-311, -327, -162, -14], "900 K": [-184, -201, -203, -57]}, "conductivity_over_relaxation_time_1e18_per_ohm_m_s": {"300 K": [0.048, 0.48, 4.5, 34], "600 K": [0.23, 0.48, 4.0, 32], "900 K": [1.8, 1.8, 3.8, 28]}, "undoped_seebeck_coefficient_microvolt_per_K": {"300 K": -142, "600 K": -54, "900 K": -28}, "undoped_seebeck_coefficient_with_scattering_by_density_of_states_microvolt_per_K": {"300 K": -510, "600 K": -286, "900 K": -182}, "undoped_conductivity_over_relaxation_time_1e18_per_ohm_m_s": {"300 K": 0.0012, "600 K": 0.22, "900 K": 1.8}, "undoped_carriers_of_each_sign_per_cm3": {"300 K": 1.5e+16, "600 K": 3.2e+18, "900 K": 3e+19}, "fermi_level_above_the_conduction_band_bottom_eV": {"300 K": [-0.09, -0.03, 0.05, 0.23], "600 K": [-0.17, -0.12, 0.01, 0.2], "900 K": [-0.17, -0.16, -0.07, 0.14]}, "conductivity_mass_in_electron_masses": {"300 K": [0.59, 0.59, 0.62, 0.82], "600 K": [0.68, 0.68, 0.7, 0.88], "900 K": [0.84, 0.84, 0.85, 1.0]}, "seebeck_mass_in_electron_masses": {"300 K": [1.2, 1.2, 1.2, 2.4], "600 K": [1.5, 1.5, 1.6, 2.8], "900 K": [2.2, 2.2, 2.2, 3.0]}, "highest_power_factor_over_relaxation_time_1e10_W_per_m_K2_s": {"300 K": 17, "600 K": 63, "900 K": 100}, "doping_at_that_power_factor_per_cm3": {"300 K": 1e+21, "600 K": 1e+21, "900 K": 1e+21}, "seebeck_coefficient_at_that_power_factor_microvolt_per_K": {"300 K": -70, "600 K": -141, "900 K": -192}, "with_a_coefficient_of_at_least_100_microvolt_per_K": {"highest_power_factor_over_relaxation_time_1e10_W_per_m_K2_s": {"300 K": 9.1}, "doping_at_that_power_factor_per_cm3": {"300 K": 1e+20}, "seebeck_coefficient_at_that_power_factor_microvolt_per_K": {"300 K": -129}}, "gap_of_these_bands_eV": 0.42}, "ground_state": {"method": "r²SCAN", "program": "dft", "energy_above_hull_meV_per_atom": 14, "magnetic_order": "none"}, "notes_on_the_results": {"notes": ["The undoped crystal's own electrons and holes change the coefficient by 10 μV/K or more up to 10¹⁹ per cm³ at 600 K and up to 10²⁰ at 900 K, and the second set's often at heavier doping and lower temperature too. Those values hang on the gap, and on giving electrons and holes the same relaxation time. HSE06 gives these bands a gap of 1.05 eV.", "The bands have a gap of 0.42 eV, against a gap of 0.45 eV without spin–orbit coupling.", "Within 0.3 eV of their bottom, the conduction bands have minima at X (3 valleys), at a point near k = (0.6, 0.58, 0) (12 valleys, in one spin–orbit branch, 0.23 eV higher) and at a point near k = (0.6, 0.58, 0) (12 valleys, in one spin–orbit branch, 0.30 eV higher). Here k is in the reciprocal axes of the conventional cell. Valleys with a barrier of under 15 meV between them count as one. Where the coupling parts the spins, a valley that is named for a point may lie beside it.", "The highest power factor is sought among the dopings of 10¹⁷ to 10²¹ per cm³ that give the coefficient the carriers' own sign, and leave the Fermi level within 0.5 eV of the gap. At 300, 600 and 900 K it is still rising at one of those limits. At 300 K its coefficient is under 100 μV/K in size, so the carriers' own conduction of heat would leave a poor thermoelectric.", "The remaining notes are on the crystal's structure and ground state.", "In r²SCAN, a gap as narrow as this crystal's is often half the real one, or less."]}, "run_times": {"this_property": ["r²SCAN+SOC single point with band energies, 3 runs (3 atoms, 7×7×7 k-mesh): from 10 s (bands at 19 k-points) to 23 s (bands at 134 k-points) on 4 vCPUs (AMD EPYC), summing to 46 s.", "BoltzTraP2, band interpolation and Boltzmann transport (3 atoms, 16 bands, 148 irreducible k-points): 20 s on 4 vCPUs (AMD EPYC).", "BoltzTraP2, band interpolation and search for valleys (3 atoms, 16 bands, 148 irreducible k-points): 6 s on 4 vCPUs (AMD EPYC).", "Together these used 4.8 vCPU-minutes."]}}